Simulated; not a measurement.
{"formula": "Rb4Pd3Br10", "space_group": "I4/mmm", "property": "orbital make-up of the electronic states", "method": {"name": "r²SCAN+rVV10, with Löwdin's projections of the states", "program": "our DFT code", "known_error": "In our tests on 61 crystals, our DFT code and VASP agreed within 0.05 eV on a centre and 1 point on a share nine times in ten, but another choice of orbitals often changes a share by 10 to 60% of itself, and typically moves a centre by 0.1 eV, or by 0.3 for an early metal's d and 0.7 for a metal's p."}, "notes": ["Our DFT code projects the states on free atoms' orbitals, made orthogonal by Löwdin's method, and our own script averages over energy, so counts and shares are approximate.", "A shell's centre is the mean energy of the middle 80% of its filled states, over all its element's atoms, and its marks are the means around their 10% and 90% points. Its count includes its share of the bonds, so a formally empty shell has one too.", "Energies are from the Fermi level, and states are counted down to −12 eV, or −17 for Rb 4p and Br 4p. A shell may have gaps between its marks, so its centre is a mean and needn't be a level. Weight in a distant band can pull a mark far out, and the centre too.", "Densities of states are of both spins, and are converged to about 5%, except beside narrow peaks and in dips. Those at the Fermi level are averaged over about 0.1 eV, so beside a steep edge they take in its tail.", "The empty d shell of Rb isn't projected on, though those of Ca, Sr and Ba are. So the other atoms' figures take in part of that weight, and can read up to about a fifth higher than they would beside one of those three.", "The rest of the states lies in shells that aren't named, such as most elements' outer s, or in no orbital, as between the atoms. Most metals' empty p shells aren't projected on, so their neighbours' counts and shares take in part of that weight.", "These states are calculated without spin–orbit coupling, which would split Br 4p and Rb 4p.", "The remaining notes are on the crystal's structure and ground state.", "Without a U, r²SCAN+rVV10 can turn an insulating oxide or halide with moments into a metal.", "r²SCAN+rVV10 can give a metal moments that are too large, or that the real one lacks, and can choose the wrong order."], "values": {"filled_shells": {"Rb 4p": {"electrons_per_atom": 6.0, "centre_eV": -10.26, "lower_mark_eV": -10.3, "upper_mark_eV": -10.2}, "Pd 4d": {"electrons_per_atom": 8.9, "centre_eV": -2.54, "lower_mark_eV": -4.6, "upper_mark_eV": -1.0}, "Br 4p": {"electrons_per_atom": 5.5, "centre_eV": -2.58, "lower_mark_eV": -4.7, "upper_mark_eV": -1.2}}, "states_at_the_fermi_level_per_eV_per_atom": 0.18, "mean_states_per_eV_per_atom_in_ranges_from_the_fermi_level": {"−1.5 to 0 eV": 0.92, "−0.3 to 0 eV": 0.16, "0 to 0.3 eV": 0.12, "0 to 1.5 eV": 0.18}, "shares_at_the_fermi_level_percent": {"Br 4p": 48, "Pd 4d": 44, "the rest": 8}, "states_at_the_fermi_level_per_eV_per_atom_of_its_element": {"Pd 4d": 0.45, "Br 4p": 0.15}}, "structure": {"cell": {"a": 5.202, "c": 37.316}, "sites": [["Rb", "4e", 0, 0, 0.3003], ["Rb", "4e", 0, 0, 0.4316], ["Pd", "2a", 0, 0, 0], ["Pd", "4e", 0, 0, 0.1394], ["Br", "4c", 0, 0.5, 0], ["Br", "4e", 0, 0, 0.0704], ["Br", "4e", 0, 0, 0.2093], ["Br", "8g", 0, 0.5, 0.1375]], "relaxed_in": "r²SCAN+rVV10", "starting_structure": "a calculated one from the Alexandria database"}, "ground_state": {"method": "r²SCAN+rVV10", "program": "our DFT code", "energy_above_hull_meV_per_atom": 0, "magnetic_order": "antiferromagnetic"}, "notes_on_the_results": {"notes": ["Within 1.5 eV of the Fermi level the density of states, per eV and atom and averaged over about 0.1 eV, is highest (3.02) at −1.20 eV. It stays above half of that from −1.63 to −1.07 eV, which reaches beyond those 1.5 eV. Within 1.5 eV of the Fermi level it is lowest (0.12) at +0.25 eV."]}, "run_times": {"this_property": ["Our DFT code, r²SCAN+rVV10 single point with density of states (34 atoms, 5×5×5 k-mesh, 9×9×9 k-mesh for the density of states, spin-polarised): 7.6 min on 16 vCPUs (Intel Xeon)."]}}